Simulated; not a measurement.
{"formula": "CsYFe2Cl8", "space_group": "P-1", "property": "effective masses", "method": {"name": "r²SCAN+U+rVV10 without spin–orbit coupling or phonons, as the bare bands' conductivity masses, averaged over each edge's carriers at 300 K", "program": "The DFT code and BoltzTraP2 26.3.1"}, "notes": ["A carrier's mass is the harmonic mean over directions.", "The distance to the next band is the least at one k-point, among the states within 0.1 eV of the edge.", "The moments are held in their order, which a real crystal may have lost at 300 K. Another order, even of nearly the same energy, can halve or double a heavy mass.", "Values are capped at 50 mₑ. A heavier mass is only rough, and the interpolation's noise can make it far too light.", "These masses can depend strongly on the U, and with the same U two codes differed by a quarter in one of our tests. Real carriers in such a crystal may hop as small polarons, which are left out.", "Coordinates of k are in the reciprocal axes of the conventional cell.", "The remaining notes are on the crystal's structure and ground state.", "In our tests on five chlorides and bromides, the gap in r²SCAN with a U was up to 1.5 eV too narrow.", "r²SCAN+U+rVV10 can choose the wrong magnetic order, or give one to a crystal that really has none.", "With a U, an order of the d orbitals can distort a crystal far more than it really does."], "caution": "Some of these results are doubtful; see the notes after them.", "values": {"electron_mass_mₑ": "over 50", "electron_masses_by_direction_mₑ": {"at 4° from b": "over 50", "at 17° from the normal to the bc plane": "over 50", "at 5° from the normal to the ab plane": "over 50"}, "electron_density_of_states_mass_mₑ": 24, "effective_density_of_conduction_states_at_300_K_per_cm3": 2.9e+21, "conduction_bottom_at": "near k = (0.33, 0.62, 0.3)", "distance_to_the_next_conduction_band_of_its_spin_eV": 0.19, "hole_mass_mₑ": 21, "hole_masses_by_direction_mₑ": {"at 18° from the normal to the ac plane": 9.9, "at 15° from a": 25, "normal to the ab plane": "over 50"}, "hole_density_of_states_mass_mₑ": 12, "effective_density_of_valence_states_at_300_K_per_cm3": 1.1e+21, "valence_top_at": "Γ", "distance_to_the_next_valence_band_of_its_spin_eV": 0.86}, "structure": {"cell": {"a": 6.408, "b": 6.417, "c": 9.862, "alpha": 89.82, "beta": 72.02, "gamma": 60.39}, "sites": [["Cs", "1a", 0, 0, 0], ["Y", "1g", 0, 0.5, 0.5], ["Fe", "2i", 0.4957, 0.7582, 0.2431], ["Cl", "2i", 0.094, 0.7917, 0.3349], ["Cl", "2i", 0.2226, 0.5649, 0.6669], ["Cl", "2i", 0.3313, 0.3344, 0.9982], ["Cl", "2i", 0.4469, 0.1201, 0.3385]], "relaxed_in": "r²SCAN+U+rVV10 (U = 2.5 eV on Fe)", "starting_structure": "a calculated one from the Alexandria database"}, "ground_state": {"method": "r²SCAN+U+rVV10", "program": "dft", "energy_above_hull_meV_per_atom": 76, "magnetic_order": "antiferromagnetic", "kind_of_order_is_decided_in_this_method": false}, "notes_on_the_results": {"notes": ["Electrons, whose edge lies at a point near k = (0.33, 0.62, 0.3): 52 mₑ at 4° from b, 97 at 17° from the normal to the bc plane and 240 at 5° from the normal to the ab plane, with a harmonic mean of 89. Their density-of-states mass, with all bands and valleys, is 23.8 mₑ. At the edge's own wavevector, the next band of its spin lies 0.29 eV higher. Among the states within 0.1 eV of the edge, that vertical distance falls to about 0.19 eV.", "Holes, whose edge lies at Γ: 9.94 mₑ at 18° from the normal to the ac plane, 25.0 at 15° from a and 510 normal to the ab plane, with a harmonic mean of 21.0. Their density-of-states mass, with all bands and valleys, is 12.2 mₑ. At the edge's own wavevector, the next band of its spin lies 0.95 eV lower. Among the states within 0.1 eV of the edge, that vertical distance falls to about 0.86 eV.", "HSE06 puts the conduction bottom at zone-boundary point k = (0.5, 0.5, 0.5), so the electrons' masses may differ from these.", "The remaining notes are on the crystal's structure and ground state.", "The crystal's relaxation moved far from the starting structure.", "The crystal's relaxation began in space group R-3 with 12 atoms in the primitive cell, and didn't keep that symmetry.", "The magnetic order is undecided, since the lowest states are too close to rank with confidence.", "The gap depends on the order: in r²SCAN+U+rVV10 and on the same k-points, another state, with a net moment of 8.0 μB per formula unit, has a gap that is 0.19 eV narrower."], "on_the_method": {"known_error": "We have no test on magnets or on bands as narrow as its electrons' and holes', whose masses depend strongly on the functional and the U, and whose real carriers often hop as small polarons."}}, "run_times": {"this_property": ["r²SCAN+U+rVV10 single point with band energies, 5 runs (12 atoms, 140 k-points, spin-polarised): from 28 s (bands at 1 k-point) to 2.4 min (bands at 320 k-points) on 16 vCPUs (Intel Xeon), summing to 7.0 min.", "BoltzTraP2, band interpolation and Boltzmann transport (12 atoms, 8 bands, 106 irreducible k-points): 4 s on 4 vCPUs (Intel Xeon).", "Together these used 1.9 vCPU-hours."]}}